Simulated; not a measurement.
{"formula": "ErPt2Si2", "space_group": "P4/nmm", "property": "optical response and colour of a metal", "method": {"name": "r²SCAN", "program": "our DFT code", "known_error": "In our tests on 21 metals, its reflectance near 633 nm missed the measured one by 4 percentage points in the median, but by 19 to 28 in copper, TiN and AuAl₂, and in an earlier test by 38 in VN."}, "notes": ["The spectrum is that of independent particles, without local fields or spin–orbit coupling. The free electrons' damping isn't calculated, but taken as 0.1 eV. The transitions between bands are smeared by 0.1 eV, and their lifetimes, which would smooth peaks and dips, are left out.", "A reflectance is a flat surface's at normal incidence, and the colour is that of its mirror reflection in daylight. They and ε are means over polarisations. The film is free-standing and has that mean ε, and the sunlight is AM1.5G. The sphere is far smaller than the wavelength, and a value for a range is a mean over photon energy. The dip is the lowest clear local minimum from 390 to 750 nm, and its place is only rough.", "The 4f electrons of Er are held in the core, so every transition from or to them is missing.", "The lowest plasmon is taken as the first energy at which ε₁ rises through zero with an ε₂ under 2, or under 5 if that zero is sharp. The strongest peak of energy loss can lie far higher. Over 8 eV ε₁ often grazes zero, so the plasmon can be many eV wide, and another zero could have counted. Its energy hasn't been tested against measurement.", "The remaining notes are on the crystal's structure and ground state.", "Er is calculated as trivalent, with its 4f electrons held in the core, so their moment and levels are left out. Its PAW file is pslibrary's, regenerated with an added f projector that was set by agreement with VASP.", "The ground state's values with spin–orbit coupling are our DFT code's without it, plus the changes that VASP finds in r²SCAN, since our DFT code can't add it with our PAW files that hold 4f electrons in the core."], "values": {"unscreened_plasma_energy_of_free_electrons_eV": 5.12, "least_unscreened_plasma_energy_over_polarisations_eV": 4.21, "polarisation_of_plasmon_and_onset": "across c", "lowest_plasmon_eV": 18.87, "interband_onset_eV": null, "reflectance_percent": {"450 nm": 36, "550 nm": 41, "633 nm": 47, "650 nm": 48}, "permittivity_at_633_nm": {"ε1": -2.1, "ε2": 11}, "dip_in_reflectance": {"wavelength_nm": 450, "reflectance_percent": 36}, "interband_ε2": {"0.5 eV": 41, "0.75 eV": 21, "1 eV": 17, "1.25 eV": 18, "1.5 eV": 18, "2 eV": 11, "3 eV": 10, "5 eV": 8.8}, "plasmonic_quality_−ε1/ε2_at_633_nm": 0.19, "colour_CIELAB": {"L*": 71, "a*": 1, "b*": 7, "C*": 7}, "sunlight_absorbed_by_an_opaque_piece_percent": 44, "daylight_through_a_10_nm_film_percent": 40, "width_of_hyperbolic_range_eV": 0.0, "absorption_of_a_small_sphere_in_water_um2_per_um3": {"400 to 700 nm": 20, "700 to 1350 nm": 7.9}, "mean_interband_ε2_from_800_to_2500_nm": 21}, "structure": {"origin_choice": 2, "cell": {"a": 4.136, "c": 9.886}, "sites": [["Er", "2c", 0.25, 0.25, 0.2516], ["Pt", "2a", 0.75, 0.25, 0], ["Pt", "2c", 0.25, 0.25, 0.6258], ["Si", "2b", 0.75, 0.25, 0.5], ["Si", "2c", 0.25, 0.25, 0.865]], "relaxed_in": "r²SCAN", "starting_structure": "a calculated one from the Materials Project"}, "ground_state": {"method": "r²SCAN", "program": "our DFT code", "energy_above_hull_meV_per_atom": 0, "magnetic_order_without_4f_moments": "none"}, "notes_on_the_results": {"notes": ["The free electrons' plasma energy is 5.12 eV (5.5 across c and 4.2 along c). The plasmon is given for light polarised across c, where the crystal conducts best. That polarisation's ε₁ first rises through zero at 1.96 eV, but with an ε₂ of 9.0 that is too damped to count as a plasmon. The lowest zero that is sharp, or has little loss, is the plasmon at 18.87 eV.", "For light polarised across c, the ε₂ of the transitions between bands is already over 1 at 0.3 eV, the lowest energy that is looked at, so no onset is given. A clear window, in which it stays under 1 just above the plasmon, is looked for only where the plasmon lies under 5 eV.", "At 633 nm, by axis, ε is −0.04 + 9.0i across c and −6.3 + 16i along c. Depending on the polarisation, it reflects 41% across c and 59% along c, a contrast of 18 points.", "The absorption of a small sphere of it in water has no strong, clear peak between 0.5 and 5 eV, but rises to 47 μm² per μm³ by 5 eV. The sphere's plasmon needs ε₁ near −3.5 and a small ε₂.", "From 5.55 eV to 6.27 eV, ε₁ is negative for one polarisation and positive for another, and that is the widest of several such stretches. But to count as hyperbolic it has to be larger in size than ε₂ in both, and no such range is 0.05 eV wide. Within that stretch it comes nearest at 5.92 eV, where ε is 1.3 + 7.2i across c and −0.87 + 7.4i along c."]}, "run_times": {"this_property": ["Our DFT code, r²SCAN single point with independent-particle optics (10 atoms, 384 k-points, 81 empty bands): 19 min on 4 vCPUs (AMD EPYC)."]}}